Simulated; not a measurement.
{"formula": "NaVO2F2", "space_group": "P2_1", "property": "relaxed structure and formation energy", "method": {"name": "r²SCAN", "program": "dft", "known_error": "On oxides and halides in our tests, it missed measured formation enthalpies by 0.07 eV per atom and volumes by 1% on average. Its competing phases and elements may have used one too. Put on one zero, their energies agreed within 0.13 meV per atom in nine of ten, but about one magnetic run in fifty ended in another state."}, "notes": ["The hull is built from a list of measured and predicted phases of these elements, in the same method. Most of those were relaxed by a learned potential and then loosely by DFT, which in a few left the potential's cell as it was.", "In our tests the cohesive energies of 22 transition metals missed by 0.4 eV per atom on average, and a compound carries its elements' errors in proportion.", "A label such as O1 counts that element's sites, in the structure's order.", "The formation energy is relative to bcc Na, bcc V, O₂ molecules and F₂ molecules.", "Our list of phases has no other structure of this formula, so none was compared.", "In a chromate or an alkali metal's vanadate, the gap in r²SCAN can be too wide, as four were by 15 to 23% in our tests."], "structure": {"cell": {"a": 6.38, "b": 3.532, "c": 7.151, "beta": 109.55}, "sites": [["Na", "2a", 0.1294, 0, 0.2143], ["V", "2a", 0.3638, 0.0394, 0.7854], ["O", "2a", 0.2162, 0.0427, 0.5582], ["O", "2a", 0.4065, 0.5116, 0.8598], ["F", "2a", 0.1237, 0.9988, 0.8873], ["F", "2a", 0.3587, 0.4985, 0.2423]], "relaxed_in": "r²SCAN", "before_relaxation": {"source": "a measured one from the Crystallography Open Database", "space_group": "P2_1", "cell": {"a": 6.399, "b": 3.59, "c": 7.22, "beta": 110.29}, "sites": [["Na", "2a", 0.1349, 0, 0.2086], ["V", "2a", 0.3613, 0.0071, 0.7843], ["O", "2a", 0.2135, 0.0092, 0.5572], ["O", "2a", 0.4052, 0.4892, 0.8573], ["F", "2a", 0.1214, 0.9937, 0.8816], ["F", "2a", 0.3609, 0.4843, 0.2423]]}}, "values": {"formation_energy_eV_per_atom": -2.819, "energy_above_hull_meV_per_atom": 0, "cohesive_energy_eV_per_atom": 5.02, "band_gap_eV": 2.62, "gap_is_direct": false, "least_direct_gap_eV": 3.21, "density_g_per_cm3": 3.15, "volume_Å3_per_atom": 12.65, "magnetic_order": "none", "dimensions_of_bonding": 3, "is_polar": true, "nearest_neighbours_Å": {"V–O": 1.58, "V–F": 1.85, "Na–F": 2.26}, "neighbours": {"Na": "5 F (2 at 2.26, 1 at 2.33 and 2 at 2.34 Å) and 1 O at 2.34 Å [NaF₅O octahedron, angles 78 to 106°]", "V": "4 O (3 at 1.58 to 1.93 and 1 at 2.47 Å) and 2 F at 1.85 and 1.91 Å [VO₄F₂ octahedron, uneven bonds, angles 72 to 107°]", "O1": "1 V at 1.58 Å and 1 Na at 2.34 Å", "O2": "3 V (1 at 1.74, 1 at 1.93 and 1 at 2.47 Å, the nearest two 148° apart)", "F1": "1 V at 1.91 Å and 3 Na (1 at 2.33 and 2 at 2.34 Å)", "F2": "1 V at 1.85 Å and 2 Na at 2.26 Å"}, "shortest_distances_of_other_pairs_Å": {"Na–Na": 3.44, "V–V": 3.46, "Na–V": 3.54}, "lowest_mixture_of_other_formulas": [{"formula": "NaVOF4", "space_group": "P2_1/c", "share_of_atoms": 0.467, "formation_energy_eV_per_atom": -2.996, "structure_is_by_analogy": true}, {"formula": "NaV3O8", "space_group": "P2_1/m", "share_of_atoms": 0.4, "formation_energy_eV_per_atom": -2.503, "structure_is_from": "the Materials Project"}, {"formula": "NaF", "space_group": "Fm-3m", "share_of_atoms": 0.133, "formation_energy_eV_per_atom": -2.951, "structure_is_from": "the Materials Project"}], "energy_above_that_mixture_meV_per_atom": -27}, "measured": ["Measured at an unlisted temperature: a = 6.399 Å, b = 3.590 Å, c = 7.220 Å and β = 110.29° (European Journal of Solid State Inorganic Chemistry 31, 957, 1994; COD 1000373). The relaxed volume is 2.4% smaller. In the measured cell, the relaxed fractional coordinates put every atom within 0.09 Å of its measured place.", "Measured: volume 12.96 Å³/atom (diffraction)."], "notes_on_the_results": {"notes": ["DFT reaches this structure both by itself and after a learned potential has taken the relaxation's first steps. No distortion of lower symmetry was looked for, except any that an order of spins or orbitals brings, so the crystal may be unstable against one.", "Through its 1 O and 5 F, Na shares edges with 4 Na, and corners with 6 V. Through its 4 O and 2 F, V shares edges with 2 V, and corners with 6 Na and 2 V (V–O–V 148°).", "The relaxed crystal is itself among the listed phases, one from the Materials Project, and the Materials Project or the COD lists a sample in its space group.", "No moments survive from a start with parallel spins.", "The band gap is indirect, from a point near k = (0, 0.32, 0.5) to the zone-boundary point k = (0.5, 0, 0). The least direct gap lies at the zone-boundary point k = (0.5, 0, −0.5). Here k is in the reciprocal axes of the conventional cell."]}, "run_times": {"relaxation_and_ground_state": ["r²SCAN single point, 3 runs (12 atoms): from 18 s (270 k-points) to 19 s (60 k-points, spin-polarised) on 4 vCPUs (AMD EPYC), summing to 56 s.", "r²SCAN relaxation, 2 runs (12 atoms): 12 s (48 k-points, 6 steps) and 37 s (60 k-points, 10 steps) on 4 vCPUs.", "r²SCAN single point with band energies (12 atoms, 60 k-points, bands at 130 k-points): 11 s on 16 vCPUs (AMD EPYC).", "r²SCAN single point with band energies (12 atoms, 60 k-points, bands at 45 k-points): 9 s on 4 vCPUs (AMD EPYC).", "Together these used 11 vCPU-minutes."]}}